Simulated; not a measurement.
{"formula": "Rb2LiCaBr5", "space_group": "Cmc2_1", "property": "spin–orbit splittings at the band edges", "method": {"name": "r²SCAN with spin–orbit coupling", "program": "dft", "known_error": "In our tests on 11 semiconductors with no atom heavier than tellurium, r²SCAN's split-off energies were typically 5% under the measured ones (in Carrier and Wei, arXiv:cond-mat/0403409), while its gaps are usually too narrow, and its spin splittings have had only one test against measurement (Sakano et al., arXiv:1205.3005)."}, "notes": ["The bands, and so the gap, were made self-consistent with spin–orbit coupling, with no atom moved.", "Coordinates of k are in the reciprocal axes of the conventional cell.", "The remaining notes are on the crystal's structure and ground state.", "The gap of a halide in r²SCAN+rVV10 is typically 25 to 35% too narrow, by our tests."], "values": {"r²SCAN_gap_without_the_coupling_eV": 4.98, "r²SCAN_gap_with_the_coupling_eV": 4.87, "valence_top_at": "Γ", "conduction_bottom_at": "zone-boundary point k = (0, 1, 0)", "valence_spin_splitting_meV": 0, "valence_spin_splitting_coefficient_α_eV_Å": "under 0.05", "conduction_spin_splitting_meV": 0, "conduction_spin_splitting_coefficient_α_eV_Å": "under 0.05"}, "structure": {"cell": {"a": 4.388, "b": 19.257, "c": 13.742}, "sites": [["Rb", "4a", 0, 0.108, 0], ["Rb", "4a", 0, 0.1282, 0.3687], ["Li", "4a", 0, 0.4468, 0.2434], ["Ca", "4a", 0, 0.2048, 0.6657], ["Br", "4a", 0, 0.055, 0.6501], ["Br", "4a", 0, 0.2883, 0.0258], ["Br", "4a", 0, 0.3117, 0.3071], ["Br", "4a", 0, 0.3509, 0.6813], ["Br", "4a", 0, 0.5017, 0.4023]], "relaxed_in": "r²SCAN+rVV10", "starting_structure": "a calculated one from the Alexandria database"}, "ground_state": {"method": "r²SCAN+rVV10", "program": "dft", "energy_above_hull_meV_per_atom": 9, "magnetic_order": "none"}, "notes_on_the_results": {"notes": ["Without the coupling, neither edge is a threefold level that lies clear of the other bands, so no split-off energy is given.", "Spins at the valence edge: the band's two branches lie within 1 meV of each other. Near Γ they have no splitting that is linear in k, or one with a coefficient under 0.05 eV Å. The fit gives about 0.016, which is too small to be resolved here.", "Spins at the conduction edge: the band's two branches lie within 1 meV of each other. Near the zone-boundary point k = (0, 1, 0) they have no splitting that is linear in k, or one with a coefficient under 0.05 eV Å."]}, "run_times": {"this_property": ["r²SCAN single point, 2 runs (18 atoms): 16 s (20 k-points) and 42 s (80 k-points) on 4 vCPUs (Intel Xeon).", "r²SCAN single point with band energies (18 atoms, 20 k-points, bands at 54 k-points): 30 s on 16 vCPUs (Intel Xeon).", "r²SCAN single point with band energies (18 atoms, 20 k-points, bands at 10 k-points): 29 s on 4 vCPUs (Intel Xeon).", "r²SCAN+SOC single point with band energies (18 atoms, 20 k-points, with a search for the band edges over many further k-points): 2.9 min on 16 vCPUs (Intel Xeon).", "Together these used 61 vCPU-minutes."]}}